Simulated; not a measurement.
{"material": "amorphous InGaZnO₄", "defect": "Tl in place of Ga", "method": "These results are calculated by density functional theory, in the hybrid HSE06 unless a key names another functional. The film is modelled by 6 periodic cells, with no surface, which were chosen from 8 for a low energy and a wide gap. First the learned potential PET-MAD-S 1.6 quenched them from the melt at about 60 K/ps, with springs to keep hot anions from pairing. r²SCAN then aged each by keeping whichever of over 100 local disturbances lowered it, and r²SCAN+rVV10 relaxed it to zero stress. Plain r²SCAN then relaxed its atoms once more. Each site is a random Ga atom of a cell. The film only relaxes about the defect, and isn't melted or annealed with it, so an impurity that was there during growth may be bonded otherwise. Our plane-wave PAW DFT code relaxed each charge at fixed volume and spin, first in r²SCAN (500 eV) from distorted starts and from the neighbouring charges' structures, and then in HSE06 (450 eV) from the best of those, at the k-point (¼, ¼, ¼), with Γ too for the band edges. Spin–orbit coupling and zero-point motion are left out. Charged cells have Kumagai and Oba's correction, and vertical levels that of Gake et al., both in our own code, with the film's dielectric constants from perturbation theory in r²SCAN, at Γ in one to three of its cells.", "known_error": "In our tests, mostly on vacancies, H and main-group guests in oxides and nitrides, a site's thermodynamic level in HSE06 moved by 0.05 eV in VASP at the same structures (root mean square), by 0.2 in a cell four times as large, and by 0.2 with 60% more starts, which moved a mean of six sites by 0.1. Most hardly moved, and a few by 1 eV or more. Those starts moved HSE06's vertical levels by 0.4 eV, and formation energies in both HSE06 and r²SCAN by 0.2, apart from two sites in Si₃N₄. Where we compared them, HSE06's gaps of such cells lay from about 1.5 eV under measured ones (SiO₂ and AlN) to about 1 over (Nb₂O₅), so whether a level near an edge is in a real film's gap isn't settled.", "check_against_measurements": "In HSE06, eleven vertical levels in amorphous oxides were 0.9 eV from measured absorption, photoemission and detrapping energies (root mean square), which misses our bar of 0.6, though an absorption also has the attraction that these leave out. The error in a change was 1.2 eV, against 2.1 for predicting none. HSE06's thermodynamic levels in two silicate glasses failed against redox potentials in melts: under 80% of pairs were in order, and changes were worse than predicting none. A melt compensates each charge and these cells don't, and the errors follow the defect's charge, by about 1 eV for each unit.", "definitions": "A level is the Fermi level at which two relaxed charges are equal in energy, whatever barrier lies between them. A vertical level keeps the atoms of its first charge, and has no attraction between electron and hole. Each method's edges are its own highest filled and lowest empty levels of the same cell with nothing added. They can be tail states, and they and the film's own traps can lie on the miscoordinated atoms that a fast quench leaves. U is the level at which a charge gains an electron less that at which it loses one. It is given only at sites where every carrier is on or beside the defect, and the spin on the Tl changes in both steps with no bond between anions made or broken, so its mean needn't be the difference of the mean levels. A carrier counts as spread if under about half of it lies in a sphere of 15 atoms' volume. So small a cell can't hold a shallow, hydrogen-like state. A state with no unpaired electron is spin-restricted. Each method has its own state of each charge, which is the lowest that it found, except that one with a spread carrier has to be 0.7 eV lower to count, and one with a carrier trapped elsewhere 0.5 eV. Charges that weren't tried can be lower, as the film itself can trap further carriers. A bond is any contact within 0.45 Å of the covalent radii's sum that no third atom bridges at over 80°. Formation energies have the Fermi level at the method's own valence edge, and exchange atoms with hcp Tl and α-Ga. They leave out what the glass itself gained, where undoing the defect shows a gain. If the Tl held all the change, its formal valence would be the charge plus 3. An atom's spin or share is that in its Voronoi cell.", "charges_tried": ["+1", "0", "−1", "−2"], "site": "5 of 6", "place_angstrom": [7.7, 9.01, 9.91], "bonds_of_the_Ga_that_was_there_in_r2scan": "O at 1.80, O at 1.84, O at 1.86, O at 1.87 Å", "the_host_cells_atoms_by_number_of_bonds_in_r2scan": {"Ga": {"4": 8, "5": 6, "6": 1}, "In": {"5": 9, "6": 6}, "O": {"3": 26, "4": 33, "5": 1}, "Zn": {"4": 9, "5": 6}}, "structure_before_relaxing_made_from_the_r2scan_host": {"lattice_angstrom": [[10.6, -0.059, 0.395], [-0.066, 11.175, 0.141], [0.393, 0.138, 10.858]], "positions_angstrom": {"Ga1": [1.38, 1.58, 4.5], "Ga2": [7.53, 7.0, 7.79], "Ga3": [9.62, 3.79, 11.62], "Ga4": [6.83, 8.03, 1.94], "Ga5": [9.24, 5.79, 5.77], "Ga6": [1.79, 3.6, 10.09], "Ga7": [8.9, 9.95, 2.84], "Ga8": [10.63, 9.94, 10.48], "Ga9": [6.16, 10.02, 4.34], "Ga10": [10.18, 0.3, 7.82], "Ga11": [4.55, 5.73, 8.02], "Ga12": [0.6, 0.94, 1.08], "Ga13": [3.79, 7.86, 2.95], "Ga14": [2.96, 10.73, 3.1], "In15": [4.74, 8.88, 8.29], "In16": [4.04, 1.18, 6.01], "In17": [5.61, 6.95, 5.17], "In18": [6.97, 5.19, 2.85], "In19": [2.23, 6.42, 6.03], "In20": [8.05, 1.34, 9.71], "In21": [6.56, 4.03, 5.97], "In22": [4.73, 2.64, 8.94], "In23": [10.04, 5.07, 8.82], "In24": [2.7, 0.05, 8.93], "In25": [8.59, 1.82, 3.44], "In26": [10.65, 8.45, 7.77], "In27": [0.81, 7.82, 3.64], "In28": [9.82, 7.12, 0.9], "In29": [0.23, 4.5, 3.02], "O30": [0.6, 2.84, 11.37], "O31": [8.21, 6.08, 9.19], "O32": [2.21, 4.14, 2.46], "O33": [0.51, 6.43, 2.05], "O34": [2.48, 11.25, 4.87], "O35": [0.88, 3.6, 8.49], "O36": [1.32, 8.24, 10.39], "O37": [10.33, 5.34, 10.89], "O38": [8.12, 6.76, 2.06], "O39": [5.58, 7.15, 3.04], "O40": [2.74, 2.77, 5.14], "O41": [0.54, 1.57, 6.31], "O42": [2.83, 6.67, 3.99], "O43": [5.39, 4.55, 9.18], "O44": [3.86, 10.44, 7.25], "O45": [8.47, 1.33, 7.61], "O46": [1.84, 1.09, 2.49], "O47": [6.68, 8.7, 5.5], "O48": [3.15, 2.37, 10.46], "O49": [8.86, 3.96, 2.55], "O50": [7.97, 11.05, 4.67], "O51": [1.2, -0.35, -0.07], "O52": [6.78, 8.56, 8.34], "O53": [3.13, 1.77, 7.86], "O54": [9.65, 8.81, 4.06], "O55": [5.58, 0.54, 4.77], "O56": [8.51, 3.34, 10.25], "O57": [6.19, 5.92, 7.02], "O58": [2.16, 9.14, 2.52], "O59": [5.65, 2.38, 6.96], "O60": [4.06, 10.01, 10.06], "O61": [4.07, 7.58, 6.56], "O62": [4.29, 9.35, 4.07], "O63": [10.51, 2.56, 4.36], "O64": [3.48, 7.29, 1.2], "O65": [7.12, 10.67, 10.28], "O66": [7.86, 2.65, 5.19], "O67": [10.95, 5.73, 5.14], "O68": [5.98, 4.92, 0.96], "O69": [9.68, 0.44, 2.34], "O70": [9.35, 9.18, 1.2], "O71": [4.34, 11.2, 1.99], "O72": [1.4, 8.38, 5.66], "O73": [4.21, 7.08, 9.25], "O74": [0.95, 6.62, 7.83], "O75": [9.0, 7.33, 6.73], "O76": [7.11, 1.85, 1.99], "O77": [5.32, 4.84, 4.45], "O78": [6.61, 8.07, 11.09], "O79": [1.01, 10.21, 8.31], "O80": [9.51, 10.02, 7.08], "O81": [9.87, 11.61, 9.85], "O82": [7.02, 9.69, 2.68], "O83": [9.47, 8.56, 9.65], "O84": [2.6, 5.19, 10.42], "O85": [4.55, 2.83, 2.53], "O86": [6.02, 1.85, 10.33], "O87": [9.13, 4.42, 7.02], "O88": [7.72, 5.6, 4.8], "O89": [3.25, 4.88, 7.04], "Zn90": [2.38, 8.95, 0.52], "Zn91": [7.26, 0.97, 6.08], "Zn92": [7.14, 4.77, 10.0], "Zn93": [3.66, 4.05, 3.83], "Zn94": [3.07, 9.4, 5.75], "Zn95": [8.57, 9.28, 5.63], "Zn96": [1.99, 3.18, 6.99], "Zn97": [5.28, 6.62, 10.97], "Zn98": [5.12, -0.26, 0.12], "Zn99": [5.55, 1.21, 2.92], "Zn100": [2.28, 5.76, 1.36], "Zn101": [5.82, 2.95, 1.01], "Zn102": [2.97, 2.49, 1.53], "Zn103": [9.54, 2.65, 6.36], "Zn104": [2.14, 6.77, 9.43], "Tl105": [7.7, 9.01, 9.91]}}, "gap_in_hse06_ev": 2.5, "gap_in_r2scan_ev": 1.34, "levels": [{"charges": "+1/0", "above_valence_edge_in_hse06_ev": 0.76, "below_conduction_edge_in_hse06_ev": 1.75, "above_valence_edge_in_r2scan_ev": 0.06, "notes_on_hse06": ["Here a carrier lies mainly on the film's atoms beyond the defect's first neighbours at charge +1, in a trap that the film has anyway or that the defect made."]}, {"charges": "0/−1", "above_valence_edge_in_hse06_ev": null, "below_conduction_edge_in_hse06_ev": null, "notes_on_hse06": ["Here there is no value, as a carrier is spread over the cell at charge −1."]}, {"charges": "−1/−2", "above_valence_edge_in_hse06_ev": null, "below_conduction_edge_in_hse06_ev": null, "notes_on_hse06": ["Here there is no value, as a carrier is spread over the cell at charge −1."]}, {"charges": "0/−2", "above_valence_edge_in_hse06_ev": 2.81, "below_conduction_edge_in_hse06_ev": -0.31, "above_valence_edge_in_r2scan_ev": 1.86, "notes_on_hse06": ["Here it lies above the conduction edge, so charge −2 is at best metastable."]}], "vertical_levels": [{"from_charge": "−2", "to_charge": "−1", "above_valence_edge_in_hse06_ev": 0.91, "below_conduction_edge_in_hse06_ev": 1.59}], "states_in_hse06": [{"charge": "+1", "unpaired_electrons": 1, "carriers": "some trapped elsewhere in the film", "lowest_of_the_charges_tried_at_fermi_levels": "below 0.76 eV", "formation_energy_in_r2scan_ev": 3.79, "correction_included_in_hse06_ev": 0.26, "bonds_of_the_added_Tl": "O at 2.08, O at 2.10, O at 2.17, O at 2.21, O at 2.52 Å", "atoms_with_most_spin": [{"atom": "O50", "spin": 0.9, "from_the_added_atom_angstrom": 5.1, "bonds": "Zn at 2.06, Zn at 2.23, In at 2.43 Å"}], "other_minima": [{"uncorrected_energy_over_this_in_hse06_ev": 0.3, "unpaired_electrons": 1}, {"uncorrected_energy_over_this_in_hse06_ev": 0.62, "unpaired_electrons": 1}], "unpaired_electrons_tried_in_either_method": [1], "starts": {"HSE06": 4, "r²SCAN": 19}, "largest_force_ev_per_angstrom": 0.017, "relaxed_positions_of_atoms_that_moved_over_0.15_angstrom": {"Ga2": [7.49, 6.87, 7.91], "Ga3": [9.8, 3.9, 11.63], "Ga4": [6.74, 8.21, 1.9], "Ga9": [5.93, 9.85, 4.37], "Ga11": [4.44, 5.85, 7.82], "In18": [6.95, 5.34, 2.77], "In20": [8.07, 1.53, 9.67], "In25": [8.64, 1.97, 3.4], "O30": [0.73, 2.89, 11.43], "O31": [8.17, 5.92, 9.25], "O35": [1.03, 3.61, 8.55], "O37": [10.51, 5.42, 10.87], "O38": [7.98, 6.88, 1.85], "O43": [5.17, 4.75, 9.16], "O45": [8.59, 1.43, 7.61], "O48": [3.31, 2.43, 10.5], "O50": [8.19, 11.19, 4.93], "O51": [1.14, -0.19, -0.17], "O52": [6.62, 8.38, 8.31], "O55": [5.74, 0.43, 4.79], "O56": [8.87, 3.4, 10.17], "O60": [3.91, 9.93, 10.0], "O61": [4.07, 7.44, 6.5], "O65": [6.59, 11.17, 9.73], "O73": [3.96, 7.1, 9.12], "O78": [6.38, 8.85, 11.23], "O80": [9.34, 9.93, 7.22], "O81": [9.58, 11.32, 9.84], "O82": [7.08, 9.77, 2.89], "O83": [9.63, 8.4, 9.69], "O84": [2.69, 5.24, 10.56], "O85": [4.54, 2.67, 2.64], "O86": [6.36, 2.62, 10.19], "O89": [3.21, 4.85, 6.87], "Zn90": [2.48, 8.77, 0.48], "Zn91": [7.24, 1.1, 6.22], "Zn92": [7.08, 4.57, 10.02], "Zn95": [8.52, 9.13, 5.7], "Zn97": [4.71, 5.98, 10.76], "Zn98": [5.09, -0.73, 0.17], "Zn99": [5.61, 1.05, 2.88], "Zn100": [2.15, 5.81, 1.52], "Zn101": [5.82, 2.98, 1.21], "Tl105": [7.86, 9.49, 9.71]}}, {"charge": "0", "unpaired_electrons": 0, "lowest_of_the_charges_tried_at_fermi_levels": "above 0.76 eV", "formation_energy_in_r2scan_ev": 3.86, "bonds_of_the_added_Tl": "O at 2.04, O at 2.05, O at 2.16, O at 2.39 Å", "unpaired_electrons_tried_in_either_method": [0], "starts": {"HSE06": 3, "r²SCAN": 9}, "largest_force_ev_per_angstrom": 0.029, "relaxed_positions_of_atoms_that_moved_over_0.15_angstrom": {"Ga8": [10.78, 9.86, 10.5], "In20": [8.05, 1.49, 9.73], "O38": [8.06, 6.88, 1.95], "O43": [5.3, 4.61, 9.05], "O50": [7.91, 11.12, 4.87], "O52": [6.65, 8.41, 8.28], "O55": [5.47, 0.57, 4.6], "O56": [8.77, 3.41, 10.17], "O60": [3.92, 9.89, 9.99], "O65": [6.69, 11.02, 9.91], "O78": [6.33, 8.52, 11.21], "O80": [9.32, 9.92, 7.33], "O81": [9.64, 11.35, 9.88], "O83": [9.68, 8.35, 9.7], "O86": [6.29, 2.47, 10.23], "Zn91": [7.27, 1.08, 6.2], "Zn92": [7.06, 4.57, 9.93], "Zn98": [5.09, -0.91, 0.21], "Zn99": [5.54, 1.12, 2.73], "Zn101": [5.82, 3.1, 1.14], "Tl105": [7.93, 9.42, 9.69]}}, {"charge": "−1", "unpaired_electrons": 1, "carriers": "some spread over the cell", "bonds_of_the_added_Tl": "O at 2.05, O at 2.06, O at 2.16, O at 2.38 Å", "atoms_with_most_spin": [{"atom": "In18", "spin": 0.03, "from_the_added_atom_angstrom": 5.6, "bonds": "O at 2.08, O at 2.12, O at 2.15, O at 2.28, O at 2.36, O at 2.39 Å"}], "unpaired_electrons_tried_in_either_method": [1], "starts": {"HSE06": 3, "r²SCAN": 17}, "largest_force_ev_per_angstrom": 0.019, "relaxed_positions_of_atoms_that_moved_over_0.15_angstrom": {"Ga8": [10.78, 9.86, 10.51], "In20": [8.06, 1.5, 9.75], "O38": [8.06, 6.9, 1.96], "O43": [5.3, 4.59, 9.03], "O45": [8.58, 1.43, 7.68], "O50": [7.89, 11.13, 4.89], "O52": [6.65, 8.42, 8.27], "O55": [5.45, 0.58, 4.57], "O56": [8.78, 3.42, 10.17], "O60": [3.92, 9.89, 9.99], "O65": [6.68, 11.04, 9.89], "O68": [6.01, 5.08, 0.91], "O71": [4.29, 11.1, 1.87], "O78": [6.33, 8.53, 11.21], "O80": [9.32, 9.93, 7.34], "O81": [9.65, 11.35, 9.9], "O83": [9.69, 8.36, 9.7], "O86": [6.3, 2.48, 10.25], "Zn91": [7.28, 1.08, 6.23], "Zn92": [7.05, 4.57, 9.92], "Zn98": [5.09, -0.9, 0.19], "Zn99": [5.55, 1.12, 2.7], "Zn101": [5.84, 3.13, 1.15], "Tl105": [7.93, 9.42, 9.69]}}, {"charge": "−2", "unpaired_electrons": 0, "carriers": "on or beside the defect", "formation_energy_in_r2scan_ev": 7.57, "correction_included_in_hse06_ev": 0.14, "bonds_of_the_added_Tl": "O at 2.22, O at 2.30, O at 2.49, In at 2.85, Zn at 2.93 Å", "other_minima": [{"uncorrected_energy_over_this_in_hse06_ev": 0.92, "unpaired_electrons": 0, "carriers": "some spread over the cell"}], "unpaired_electrons_tried_in_either_method": [0, 2], "starts": {"HSE06": 2, "r²SCAN": 19}, "largest_force_ev_per_angstrom": 0.033, "relaxed_positions_of_atoms_that_moved_over_0.15_angstrom": {"Ga2": [7.51, 7.0, 7.97], "Ga3": [9.79, 3.9, 11.67], "Ga4": [6.68, 8.24, 1.95], "Ga8": [10.78, 9.92, 10.45], "Ga10": [10.33, 0.34, 7.86], "Ga11": [4.56, 5.54, 7.96], "In15": [4.64, 8.75, 8.17], "In18": [7.01, 5.37, 2.79], "In20": [8.27, 1.51, 9.8], "In22": [4.91, 2.28, 8.98], "In24": [2.94, -0.04, 8.93], "In28": [9.71, 7.19, 0.78], "O31": [8.14, 5.97, 9.28], "O37": [10.46, 5.43, 10.91], "O38": [7.99, 6.99, 1.91], "O43": [5.41, 4.26, 8.88], "O44": [3.84, 10.33, 7.1], "O45": [8.64, 1.45, 7.72], "O50": [7.84, 11.19, 4.93], "O55": [5.33, 0.55, 4.45], "O56": [8.88, 3.47, 10.16], "O59": [5.73, 2.23, 6.8], "O60": [3.67, 9.37, 9.94], "O65": [5.02, 11.43, 9.39], "O66": [7.95, 2.79, 5.25], "O68": [6.02, 5.08, 0.9], "O70": [9.49, 9.27, 1.21], "O71": [4.24, 11.03, 1.81], "O73": [4.28, 6.87, 9.18], "O78": [6.18, 8.61, 11.25], "O80": [9.46, 10.05, 7.24], "O81": [10.02, 11.66, 9.91], "O82": [7.08, 9.82, 2.77], "O86": [6.52, 2.41, 10.33], "Zn90": [2.2, 8.8, 0.64], "Zn91": [7.33, 1.12, 6.29], "Zn92": [7.07, 4.5, 9.9], "Zn97": [5.27, 6.81, 10.96], "Zn98": [4.76, -0.96, 0.0], "Zn99": [5.51, 1.06, 2.58], "Zn101": [5.91, 3.13, 1.18], "Tl105": [7.7, 9.88, 9.74]}}]}